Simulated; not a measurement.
{"formula": "K3BiNi2O6", "space_group": "C2/m", "property": "altermagnetism and spin splitting", "method": {"name": "r²SCAN+U (U = 2.4 eV on Ni)", "program": "dft", "known_error": "Its classing of a given order agreed with a second analysis for all 137 antiferromagnets in our tests, so it is as sure as the calculated order and structure."}, "notes": ["These values belong to the calculated collinear order, which may well not be the real one, and another order would have others.", "The values leave out spin–orbit coupling.", "The remaining notes are on the crystal's structure and ground state.", "In our tests on oxides of divalent Mn or Ni, the gap in r²SCAN with a U was mostly too narrow, by up to 1.8 eV.", "r²SCAN+U can choose the wrong magnetic order, or give one to a crystal that really has none."], "values": {"is_altermagnet": false, "largest_spin_moment_within_a_sphere_μB": 1.71}, "structure": {"cell": {"a": 5.535, "b": 9.598, "c": 6.297, "beta": 106.87}, "sites": [["K", "2a", 0, 0, 0], ["K", "4g", 0, 0.3258, 0], ["Bi", "2d", 0, 0.5, 0.5], ["Ni", "4h", 0, 0.1665, 0.5], ["O", "4i", 0.2292, 0, 0.6831], ["O", "8j", 0.2263, 0.3341, 0.6802]], "relaxed_in": "r²SCAN+U (U = 2.4 eV on Ni)", "starting_structure": "a calculated one from the Alexandria database"}, "ground_state": {"method": "r²SCAN+U", "program": "dft", "energy_above_hull_meV_per_atom": 4, "magnetic_order": "antiferromagnetic"}, "notes_on_the_results": {"notes": ["In the calculated order, spins are opposed in 1/3 of the Ni–Ni pairs at 3.20 Å. The real crystal's pattern can be another.", "It isn't an altermagnet, since a translation takes one spin's atoms to the other's, which makes the two spins' bands the same at every k-point. None of the orders that were searched is one."]}}